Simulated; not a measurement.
{"formula": "FePS3", "space_group": "C2/m", "property": "the paramagnet's gap, local moment and mass enhancement, from its frontier d bands alone", "method": {"name": "DMFT on the frontier bands, starting from the crystal as relaxed in r²SCAN+rVV10", "program": "w2dynamics 1.1.5; Quantum ESPRESSO 7.5; our DFT code; TRIQS 4.0.2", "settings": {"bands": "r2scan", "kelvin": 600}, "run_in": "r²SCAN+DMFT on the frontier bands at 600 K", "by_quantity": ["band gap: r²SCAN+DMFT on the frontier bands at 600 K, paramagnetic"], "in_general": "Dynamical mean-field theory, by quantum Monte Carlo without magnetic order, on only the r²SCAN d bands at the Fermi level, which must stand apart. U and J come from the constrained RPA, raised by 15% (PBEsol's by 30%) where only some d orbitals count. Only density–density terms are kept. Correlations between atoms, spin–orbit coupling and other bands, which may narrow a gap, are left out. Quantum ESPRESSO gives the bands, our DFT code U and J, w2dynamics the impurity's solution, and TRIQS the lattice sums. Our own scripts choose the bands, run the loop, fit the self-energy, and derive gaps, masses and γ.", "caveats": ["The gap is found from a self-energy that is continued from imaginary frequencies, so gaps that differ by under about 0.4 eV may differ only by noise.", "Whether and by how much the calculated U and J are raised was chosen here to suit measured gaps and heat capacities, perhaps including this crystal's."]}, "caution": "Some of these results are doubtful; see the notes after them.", "values": {"paramagnet's_state_by_DMFT_on_the_frontier_bands_(insulator_semimetal_bad_metal_damped_metal_or_Fermi_liquid)": "insulator", "paramagnet's_gap_by_DMFT_on_the_frontier_bands_in_eV": 2.1, "gap_clear_of_the_other_bands_in_DMFT_on_the_frontier_bands": true, "mass_enhancement_by_DMFT_on_the_frontier_bands": null, "electronic_heat_capacity_coefficient_γ_by_DMFT_on_the_frontier_bands_per_formula_unit_in_mJ/(mol_K²)": null, "paramagnet's_lasting_local_moment_along_one_axis_by_DMFT_on_the_frontier_bands_in_μB": 0.0, "instantaneous_local_moment_along_one_axis_by_DMFT_on_the_frontier_bands_in_μB": 0.17}, "structure": {"cell": {"a": 5.864, "b": 10.304, "c": 6.692, "beta": 107.13}, "sites": [["Fe", "4g", 0, 0.1762, 0], ["P", "4i", 0.4473, 0, 0.8291], ["S", "4i", 0.2381, 0, 0.2394], ["S", "8j", 0.2467, 0.3336, 0.2481]], "relaxed_in": "r²SCAN+rVV10", "starting_structure": "a measured one from the Crystallography Open Database"}, "notes_on_the_results": {"notes": ["DMFT of the paramagnet at 600 K, by w2dynamics and TRIQS on Fe's d bands alone, which in Quantum ESPRESSO's r²SCAN (with PBEsol's pseudopotentials) without spin are 3.05 eV wide and hold 6 electrons in five orbitals on each Fe. The constrained RPA, by our DFT code, gives U = 3.0 and J = 0.43 eV. They aren't raised where all five orbitals count, so a like crystal in which fewer count is treated as more strongly correlated. Our DFT code gives the width as 3.19 eV, but the results rest on Quantum ESPRESSO's. Without spin, r²SCAN split the d orbitals of the high-spin salts Li₆MnCl₈, MnPS₃ and CoCl₂ about twice as far as PBEsol did.", "The paramagnet is an insulator, with a gap of 2.1 eV, where the bands have a gap of 0.8 eV. That counts these bands alone. In r²SCAN the nearest others lie 2.2 eV below the Fermi level and 1.8 eV above it, which is outside the gap if it opens evenly about that level.", "The number of electrons on each Fe fluctuates by ±0.17. Electrons in each orbital, lowest level first (x lies along a, and z at right angles to a and b): t₂g 1.99; t₂g 1.99; t₂g (dz²) 2.00; eg 0.01; eg 0.01. The bands have 1.98, 1.98, 1.98, 0.04 and 0.03.", "Its moment is 0.17 μB at any instant, as a root mean square along one axis, and 0.00 μB of that lasts rather than being screened. The ground state has 3.4 μB, so its atoms were probably relaxed for another spin state than this one. The states peak at roughly −1.8 and +1.8 eV from the middle of the gap. The gap is found from a self-energy that is continued from imaginary frequencies, so gaps that differ by under about 0.4 eV may differ only by noise."], "on_the_method": {"caveats": ["The paramagnet is an insulator, with a gap of 2.1 eV, where the bands have a gap of 0.8 eV. That counts these bands alone."]}}, "run_times": {"this_calculation": ["Quantum ESPRESSO, r²SCAN ground state and orbital-projected bands (10 atoms): 8.8 min on 16 vCPUs (AMD EPYC)."]}}